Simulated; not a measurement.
{"material": "amorphous Ho₀.₈Ta₀.₂O₁.₇ on Si", "family": "amorphous insulators on silicon, germanium and other cubic channels", "design": {"channel": "Si", "host": "Ho", "guest": "Ta", "share": 0.2, "nitrogen": 0}, "what": "one cell of amorphous Ho₀.₈Ta₀.₂O₁.₇", "formula": "Ho29Ta7O61", "method": "Quenched from the melt with the learned potential PET-MAD, which also gave the vibrations, and relaxed with its cell in r²SCAN (our DFT code). The gap with vibrations is from one snapshot, so its difference from the gap at rest is noisy. A gap is at Γ. It passes over one filled level for every 20 anions, and up to as many empty ones that are spread over fewer than ten atoms. The optical permittivity is from r²SCAN in VASP.", "check_against_measurements": {"summary": "This method failed its check, against internal photoemission from one group on 12 channels and photoemission from seven groups on silicon. Between channels, a change in the insulator's conduction edge over the channel's valence edge was 0.68 eV off (root mean square), where 0.5 was allowed and predicting no change gives 0.70. A change of insulator was 0.69 eV off for electrons, against 0.64, and 0.87 for holes, against 0.92. Without silica, both were about twice as far off as predicting no change. Against internal photoemission, the conduction edges of insulators other than silica lay 0.5 eV too low on silicon, on average, and 0.5 eV too high on germanium. Barriers for holes were 0.7 eV too high on average, and Al₂O₃'s and HfO₂'s on silicon 0.9 to 2.3 eV too high. Nine of the alloy channels weren't compared, SiGe among them. The channel's gap, which the barrier for electrons subtracts, is unchecked, as are the density, the permittivity and the bonds.", "properties": {}}, "known_limit": "Where our DFT code holds a lanthanide's 4f shell in the core, it uses pslibrary's PAW files with an added f projector. That projector was set by agreement with VASP, so a repeat in VASP isn't wholly independent.", "caveats": ["The learned potential treated Ho as Y. DFT has Ho with its 4f shell in the core, so the edges leave out any 4f levels.", "By our own rule, a cell is partly crystallised if its cations' strongest Bragg peak is over half a perfect crystal's. Glassy ones have 0.15 to 0.4 of it, and some lie between.", "The hybrid's gaps of these glasses can miss those of real films by about 2 eV either way. Silica's is 9.9 eV against a measured 8.9 (Afanas'ev and Stesmans, 2000)."], "quench_ps": 14.1, "partly_crystallised": false, "density_g_cm3": 8.215, "optical_permittivity_zz": 3.759, "gap_ev": {"r2scan": 4.307, "hse06": 5.343, "dielectric_dependent_pbe0": 6.239, "dielectric_dependent_pbe0_with_vibrations": 6.074}, "cations": {"Ho": {"anions_around": 6.172, "median_bond_angstrom": 2.274}, "Ta": {"anions_around": 6.0, "median_bond_angstrom": 1.997}}, "largest_force_left_ev_angstrom": 0.025, "structure_from_learned_potential": {"lattice_angstrom": [[11.312, 0.0, 0.0], [0.0, 11.312, 0.0], [0.0, 0.0, 11.312]], "sites_fractional": [["Ho", 0.9219, 0.4711, 0.9376], ["O", 0.1691, 0.9458, 0.8049], ["O", 0.582, 0.9496, 0.1272], ["Ta", 0.5327, 0.7778, 0.7708], ["Ho", 0.0276, 0.2091, 0.1819], ["Ho", 0.7946, 0.7535, 0.508], ["Ho", 0.2792, 0.0885, 0.4415], ["Ho", 0.0736, 0.6461, 0.408], ["O", 0.2071, 0.5696, 0.9373], ["O", 0.4442, 0.8315, 0.6198], ["O", 0.319, 0.4143, 0.7485], ["Ho", 0.0996, 0.8477, 0.6348], ["O", 0.8733, 0.9421, 0.4393], ["O", 0.009, 0.1447, 0.7918], ["O", 0.3157, 0.1845, 0.8503], ["Ho", 0.5609, 0.9601, 0.3136], ["Ho", 0.4459, 0.8323, 0.0561], ["O", 0.9911, 0.3814, 0.292], ["Ho", 0.7646, 0.0118, 0.1001], ["Ta", 0.016, 0.999, 0.88], ["O", 0.5908, 0.4741, 0.9255], ["O", 0.0748, 0.8327, 0.2939], ["O", 0.9559, 0.8809, 0.7615], ["O", 0.7072, 0.0927, 0.2731], ["Ta", 0.303, 0.3407, 0.3201], ["Ho", 0.1607, 0.4751, 0.1052], ["O", 0.6058, 0.7804, 0.9236], ["O", 0.7712, 0.4418, 0.0716], ["Ho", 0.7837, 0.1232, 0.4602], ["Ho", 0.8288, 0.4836, 0.2569], ["Ho", 0.8019, 0.8101, 0.8627], ["O", 0.8916, 0.6578, 0.3261], ["O", 0.4728, 0.6268, 0.4594], ["O", 0.5818, 0.3842, 0.6398], ["Ho", 0.4563, 0.5904, 0.2547], ["Ho", 0.5861, 0.2479, 0.2934], ["O", 0.3082, 0.3708, 0.006], ["Ho", 0.1784, 0.9562, 0.1208], ["O", 0.7766, 0.3549, 0.839], ["O", 0.5398, 0.9641, 0.763], ["Ho", 0.1432, 0.2724, 0.8798], ["O", 0.091, 0.4922, 0.5204], ["O", 0.8037, 0.6156, 0.8787], ["O", 0.1771, 0.7027, 0.7249], ["O", 0.7377, 0.5779, 0.562], ["Ta", 0.0151, 0.9821, 0.3581], ["Ho", 0.3944, 0.517, 0.909], ["O", 0.0386, 0.3401, 0.0307], ["O", 0.9468, 0.9993, 0.1922], ["O", 0.0944, 0.0986, 0.0057], ["O", 0.8467, 0.0061, 0.9126], ["O", 0.503, 0.6158, 0.7567], ["Ho", 0.6667, 0.6203, 0.0459], ["O", 0.7006, 0.0685, 0.6394], ["Ho", 0.9503, 0.7602, 0.1551], ["Ho", 0.6076, 0.4748, 0.476], ["O", 0.725, 0.353, 0.372], ["O", 0.2073, 0.292, 0.1946], ["O", 0.5504, 0.2358, 0.8867], ["O", 0.6285, 0.8819, 0.4806], ["O", 0.349, 0.0129, 0.0237], ["O", 0.4688, 0.6308, 0.0675], ["O", 0.9803, 0.735, 0.5432], ["O", 0.26, 0.7902, 0.0901], ["O", 0.6475, 0.5766, 0.2432], ["Ho", 0.3519, 0.0033, 0.8153], ["O", 0.4046, 0.0982, 0.6277], ["Ho", 0.1906, 0.7544, 0.9101], ["Ho", 0.1654, 0.5187, 0.6968], ["O", 0.3813, 0.8076, 0.8657], ["Ho", 0.4455, 0.2749, 0.7207], ["O", 0.8745, 0.2432, 0.5849], ["Ho", 0.3986, 0.2058, 0.032], ["O", 0.4443, 0.7865, 0.2911], ["O", 0.7688, 0.1979, 0.0299], ["O", 0.4079, 0.9523, 0.4378], ["Ho", 0.6834, 0.5198, 0.7462], ["O", 0.5749, 0.1165, 0.458], ["O", 0.0414, 0.4131, 0.7928], ["Ta", 0.399, 0.7757, 0.4622], ["O", 0.1205, 0.9928, 0.4988], ["O", 0.4636, 0.4031, 0.3467], ["O", 0.69, 0.7733, 0.7022], ["O", 0.162, 0.066, 0.2801], ["O", 0.2654, 0.5057, 0.2748], ["O", 0.9649, 0.1534, 0.3709], ["Ho", 0.8208, 0.1832, 0.7555], ["O", 0.7896, 0.7988, 0.068], ["O", 0.0414, 0.8608, 0.9964], ["Ho", 0.0145, 0.3215, 0.4747], ["O", 0.9906, 0.582, 0.0963], ["O", 0.2404, 0.7464, 0.4742], ["Ta", 0.6673, 0.3205, 0.9833], ["O", 0.3907, 0.1908, 0.2926], ["O", 0.5541, 0.299, 0.1121], ["Ta", 0.552, 0.0, 0.5895], ["O", 0.2236, 0.2826, 0.4536]]}, "structure_after_r2scan": {"lattice_angstrom": [[11.054, -0.271, 0.172], [-0.271, 11.318, 0.119], [0.172, 0.119, 11.362]], "sites_fractional": [["Ho", 0.9256, 0.4735, 0.9295], ["O", 0.1747, 0.943, 0.8052], ["O", 0.5824, 0.9429, 0.1319], ["Ta", 0.5314, 0.7829, 0.7793], ["Ho", 0.0353, 0.202, 0.1747], ["Ho", 0.7817, 0.7754, 0.5348], ["Ho", 0.2792, 0.0865, 0.445], ["Ho", 0.065, 0.6609, 0.4128], ["O", 0.2028, 0.569, 0.9482], ["O", 0.4433, 0.83, 0.6277], ["O", 0.3078, 0.4117, 0.7514], ["Ho", 0.1016, 0.8475, 0.6421], ["O", 0.8602, 0.9505, 0.4393], ["O", 0.0164, 0.152, 0.7903], ["O", 0.3099, 0.1832, 0.8528], ["Ho", 0.5555, 0.9672, 0.3147], ["Ho", 0.4421, 0.8247, 0.0653], ["O", 0.0083, 0.3799, 0.2701], ["Ho", 0.7668, 0.0095, 0.1018], ["Ta", 0.0225, 0.0064, 0.8784], ["O", 0.5839, 0.4713, 0.9226], ["O", 0.0681, 0.8359, 0.2937], ["O", 0.9541, 0.893, 0.7575], ["O", 0.7093, 0.0992, 0.2684], ["Ta", 0.3117, 0.3328, 0.3152], ["Ho", 0.155, 0.4682, 0.1113], ["O", 0.6054, 0.7784, 0.929], ["O", 0.7683, 0.4351, 0.0625], ["Ho", 0.7842, 0.1331, 0.4543], ["Ho", 0.8423, 0.478, 0.2385], ["Ho", 0.8076, 0.8102, 0.8721], ["O", 0.9016, 0.6418, 0.3148], ["O", 0.4817, 0.6242, 0.4637], ["O", 0.5838, 0.3887, 0.6379], ["Ho", 0.4626, 0.5893, 0.2639], ["Ho", 0.5941, 0.2525, 0.2864], ["O", 0.3005, 0.3713, 0.9962], ["Ho", 0.1728, 0.9529, 0.1238], ["O", 0.7759, 0.3559, 0.8318], ["O", 0.5396, 0.9653, 0.7647], ["Ho", 0.152, 0.2909, 0.8723], ["O", 0.0879, 0.4986, 0.511], ["O", 0.8063, 0.6163, 0.8761], ["O", 0.1518, 0.6956, 0.7377], ["O", 0.7355, 0.5911, 0.5672], ["Ta", 0.0127, 0.9824, 0.3608], ["Ho", 0.3902, 0.523, 0.9112], ["O", 0.0358, 0.3381, 0.0245], ["O", 0.9499, 0.0018, 0.1917], ["O", 0.1023, 0.0988, 0.0049], ["O", 0.8512, 0.005, 0.9189], ["O", 0.5023, 0.6198, 0.7582], ["Ho", 0.6662, 0.6119, 0.0447], ["O", 0.7015, 0.0739, 0.6335], ["Ho", 0.9497, 0.753, 0.1545], ["Ho", 0.623, 0.4759, 0.4726], ["O", 0.7407, 0.3504, 0.3723], ["O", 0.2228, 0.2786, 0.1848], ["O", 0.5406, 0.2326, 0.8833], ["O", 0.6158, 0.8814, 0.4794], ["O", 0.3499, 0.0094, 0.0288], ["O", 0.4668, 0.627, 0.0752], ["O", 0.9729, 0.7503, 0.5419], ["O", 0.2478, 0.7857, 0.0984], ["O", 0.6532, 0.5628, 0.2383], ["Ho", 0.3572, 0.0068, 0.8299], ["O", 0.4037, 0.1, 0.6324], ["Ho", 0.1829, 0.7506, 0.9172], ["Ho", 0.1677, 0.5226, 0.6804], ["O", 0.3777, 0.8042, 0.8758], ["Ho", 0.44, 0.2784, 0.7235], ["O", 0.8833, 0.2485, 0.5773], ["Ho", 0.3813, 0.2082, 0.0368], ["O", 0.4455, 0.7842, 0.2969], ["O", 0.7558, 0.1903, 0.0232], ["O", 0.4008, 0.9494, 0.4452], ["Ho", 0.6812, 0.5225, 0.7467], ["O", 0.5753, 0.1187, 0.4546], ["O", 0.0415, 0.4192, 0.7828], ["Ta", 0.4073, 0.771, 0.4699], ["O", 0.1144, 0.9894, 0.5004], ["O", 0.4725, 0.3991, 0.3522], ["O", 0.6966, 0.7871, 0.7106], ["O", 0.1696, 0.0609, 0.2817], ["O", 0.2777, 0.4931, 0.267], ["O", 0.972, 0.155, 0.3648], ["Ho", 0.8289, 0.1901, 0.7469], ["O", 0.7871, 0.7883, 0.0727], ["O", 0.0364, 0.8599, 0.9943], ["Ho", 0.0201, 0.3286, 0.4568], ["O", 0.9832, 0.5777, 0.0907], ["O", 0.2435, 0.7354, 0.4895], ["Ta", 0.6624, 0.3147, 0.9764], ["O", 0.3984, 0.184, 0.2978], ["O", 0.5439, 0.2958, 0.1096], ["Ta", 0.5463, 0.0043, 0.5898], ["O", 0.2215, 0.2803, 0.4501]]}, "run_times": ["r²SCAN and HSE06 on the channel's crystal in our DFT code (8 atoms): 26 s on 16 vCPUs (Intel Xeon).", "melt, quench and vibrations of the glass with PET-MAD, 6 runs (97 atoms): 1,754 to 2,064 s each on 4 vCPUs (AMD EPYC).", "r²SCAN relaxation of the glass in our DFT code, 6 runs (97 atoms): 87 to 272 s each on 16 vCPUs (AMD EPYC).", "levels of the glass in our DFT code, once with HSE06 and twice with dielectric-dependent PBE0, 6 runs (97 atoms): 202 to 281 s each on 16 vCPUs (AMD EPYC).", "melt and quench of the insulator on the channel with PET-MAD, 10 runs (212 atoms): 941 to 1,271 s each on 16 vCPUs (AMD EPYC).", "r²SCAN relaxation of the stack in our DFT code, 10 runs (212 atoms): 132 to 377 s each on 16 vCPUs (AMD EPYC, Intel Xeon)."]}